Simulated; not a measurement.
{"formula": "CsNa2Cd2F7", "space_group": "I4/mmm", "property": "effective masses", "method": {"name": "r²SCAN without spin–orbit coupling or phonons, as the bare bands' conductivity masses, averaged over each edge's carriers at 300 K", "program": "The DFT code and BoltzTraP2 26.3.1", "known_error": "In our tests against HSE06 with spin–orbit coupling, r²SCAN's mean masses were 8% off for the electrons of 12 semiconductors and 13% off for the holes of nine, which were mostly too light."}, "notes": ["A carrier's mass is the harmonic mean over directions.", "The distance to the next band is the least at one k-point, among the states within 0.1 eV of the edge.", "Values are capped at 50 mₑ. A heavier mass is only rough, and the interpolation's noise can make it far too light.", "Coordinates of k are in the reciprocal axes of the conventional cell.", "The remaining notes are on the crystal's structure and ground state.", "The gap of a halide in r²SCAN is typically 25 to 35% too narrow, by our tests."], "structure": {"cell": {"a": 4.492, "c": 18.754}, "sites": [["Cs", "2a", 0, 0, 0], ["Na", "4d", 0, 0.5, 0.25], ["Cd", "4e", 0, 0, 0.3826], ["F", "2b", 0, 0, 0.5], ["F", "4e", 0, 0, 0.2646], ["F", "8g", 0, 0.5, 0.1227]], "relaxed_in": "r²SCAN", "starting_structure": "a calculated one from the Alexandria database"}, "values": {"electron_mass_mₑ": 0.5, "electron_masses_by_direction_mₑ": {"in the ab plane": 0.48, "along c": 0.54}, "electron_density_of_states_mass_mₑ": 0.49, "effective_density_of_conduction_states_at_300_K_per_cm3": 8.7e+18, "conduction_bottom_at": "Γ", "distance_to_the_next_conduction_band_eV": 1.6, "hole_mass_mₑ": 1.1, "hole_masses_by_direction_mₑ": {"in the ab plane": 0.77, "along c": "over 50"}, "hole_density_of_states_mass_mₑ": 3.6, "effective_density_of_valence_states_at_300_K_per_cm3": 1.7e+20, "valence_top_at": "zone-boundary point k = (0.5, 0.5, 0)", "distance_to_the_next_valence_band_eV": 0.0}, "ground_state": {"method": "r²SCAN", "program": "dft", "energy_above_hull_meV_per_atom": 21, "magnetic_order": "none"}, "notes_on_the_results": {"notes": ["Holes, whose edge lies at the zone-boundary point k = (0.5, 0.5, 0): 0.77 mₑ in the ab plane and over 24000 along c, with a harmonic mean of 1.15. Their density-of-states mass, with all bands and valleys, is 3.57 mₑ. Two bands meet at the edge, to within 5 meV."]}, "run_times": {"this_property": ["r²SCAN single point with band energies, 2 runs (12 atoms, 75 k-points): 5 s (bands at 30 k-points) and 8 s (bands at 19 k-points) on 4 vCPUs.", "r²SCAN single point with band energies, 4 runs (12 atoms, 75 k-points): from 4 s (bands at 140 k-points) to 11 s (bands at 165 k-points) on 16 vCPUs (AMD EPYC), summing to 28 s.", "BoltzTraP2, band interpolation and Boltzmann transport (12 atoms, 4 bands, 314 irreducible k-points): 12 s on 4 vCPUs (AMD EPYC).", "Together these used 9.1 vCPU-minutes."]}}